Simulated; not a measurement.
{"formula": "HoPdIn", "space_group": "P-62m", "property": "surface energy and work function", "of": {"face": "(1 1 -2 0)", "terminations": ["2 In, with 3 Pd at 1.00 Å beneath it as cut", "In, with 2 Ho at 0.44 Å beneath it as cut"]}, "method": {"name": "r²SCAN on a slab", "program": "our DFT code", "known_error": "In our r²SCAN tests, work functions were 0.2 eV too low on average and up to 0.7 (37 faces of 16 crystals), and five elements' mean surface energies within 21% of measurement; compounds' are untested."}, "notes": ["The surface stress is rough: in our test on one face of a metal, it went from 0.8 to 1.9 N/m with the mesh and the thickness.", "The cut breaks 19.9 Ho–In (3.17 to 3.33 Å), 10.0 Ho–Pd (2.99 to 3.12 Å) and 8.0 Pd–In (2.88 Å) bonds per nm², for the two new faces together.", "The slab's two sides differ, so its energy and stress are their means, and any pair of numbers is in the order of the terminations.", "The slab is bare and stoichiometric. A learned potential (PET-OMat) chose its cut and starting positions, from which r²SCAN relaxed it, with its middle held. A reconstruction may have been missed, and no other thickness was tried.", "The remaining notes are on the crystal's structure and ground state.", "Ho is calculated as trivalent, with its 4f electrons held in the core, so their moment and levels are left out. Its PAW file is pslibrary's, regenerated with an added f projector that was set by agreement with VASP."], "caution": "The crystal's structure or ground state is in some doubt; see the notes after the results.", "values": {"mean_surface_energy_J_per_m2": 1.32, "work_function_eV": [3.97, 3.45], "mean_tensile_surface_stress_averaged_over_directions_N_per_m": 1.0, "outer_atoms_move_out_from_slab_middle_A": [{"In": -0.03}, {"In": -0.05}]}, "structure": {"cell": {"a": 7.667, "c": 3.776}, "sites": [["Ho", "3f", 0.4072, 0, 0], ["Pd", "1a", 0, 0, 0], ["Pd", "2d", "1/3", "2/3", 0.5], ["In", "3g", 0.7393, 0, 0.5]], "relaxed_in": "r²SCAN", "starting_structure": "a calculated one from the Materials Project", "slab": {"atoms": 27, "thickness_A": 11.5, "surface_cell": {"a": 3.78, "b": 13.28, "gamma": 90.0}}}, "ground_state": {"method": "r²SCAN", "program": "our DFT code", "energy_above_hull_meV_per_atom": 0, "magnetic_order_without_4f_moments": "none"}, "notes_on_the_results": {"notes": ["Another cut of this face gives 1.36 J/m², as the mean of its two sides.", "The remaining notes are on the crystal's structure and ground state.", "Learned potentials relaxed some other structures of this formula and put them higher, and DFT didn't calculate them, so one may still be lower."]}, "run_times": {"this_property": ["The learned potential PET-OMat, first guess at the structure, which DFT may not use (9 atoms): 8 s on 4 vCPUs (AMD EPYC).", "The learned potential PET-OMat, screening and relaxations of candidate slabs, 3 runs (at most 112 atoms): from 66 s (1 face) to 4.9 min (10 faces) on 16 vCPUs, summing to 7.3 min.", "Our DFT code, r²SCAN relaxation in a fixed cell, 5 runs (cell with vacuum): from 28 s (18 atoms, 50 k-points, 4 steps) to 92 s (36 atoms, 25 k-points, 5 steps) on 16 vCPUs (AMD EPYC), summing to 4.7 min.", "Our DFT code, r²SCAN single point, 6 runs: from 41 s (18 atoms, 120 k-points, cell with vacuum) to 80 s (36 atoms, 49 k-points, cell with vacuum) on 16 vCPUs (AMD EPYC), summing to 6.4 min.", "Our DFT code, r²SCAN single point, 3 runs (9 atoms): from 1.8 min (1,200 k-points) to 2.2 min (1,275 k-points) on 4 vCPUs (AMD EPYC), summing to 6.1 min.", "Together these used 5.3 vCPU-hours.", "These runs were for 5 cuts of its faces together."]}}